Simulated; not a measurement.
{"kind": "a ferroelectric domain wall's energy and its barrier to moving", "material": "AlN", "phase": "wurtzite (P6₃mc), whose non-polar parent has flat hexagonal layers. That phase is assumed, and needn't be the stable one, nor switch in practice", "condition": "a bulk crystal strained across its polar axis, by −4% in both directions, with c relaxed, as in a film", "wall": "180° wall on (21-30), an IDB* with a kink every 2½ cells, whose step moves those kinks", "method": "Plane-wave PAW DFT at 0 K, with no applied field and no zero-point energy, in our DFT code, whose builds are named with the runs below. The main method is r²SCAN+rVV10, on whose forces the structures were relaxed. The periodic cell has 108 sites and two walls, and is 26 Å long. Its first two vectors are the single domain's, and its third was free, under that domain's own stress, so that the energies are enthalpies. The two domains were joined at a plane and relaxed, from 3 starts. The learned potential PET-MAD then relaxed 15 shaken or shifted copies of one wall, and found no other low form that passed our tests. The step is a climbing elastic band of 7 images, on which one wall moves by 0.98 Å to its next like place, everywhere at once. PET-MAD relaxed 4 starting paths, and DFT 2 of them, with steps that the potential proposed. All that was done again in r²SCAN and PBEsol, each from its own relaxed crystal. The values in LDA and HSE06 are single points on the main method's structures, stretched to each one's own lattice, which tend to agree better than separate relaxations would. VASP 6.6.1 repeated the main method's points, with its own PAW potentials at 600 eV, and a roughly converged run put another spin state of one structure 5.7 eV higher. Our DFT code's energies are on a 4×3×1 k-mesh through Γ, where the relaxations had it shifted, at a cutoff of 540 eV (510 in HSE06). Its search for lower electronic states was on for each of those points, which were closed shells, without spin. A real wall moves far more easily, by small nuclei and with the help of heat.", "numerical_checks": "In a few early wurtzites and PbTiO₃, VASP's wall energies and barriers on the same structures lay within 3% of these. In 19 walls a search three times as wide changed no energy by over 0.1%, and lowered no barrier by over 3.4 mJ/m² (7%). In short cells of 17 wurtzites and PbTiO₃ the RPA's wall energies lay 3 to 14% over r²SCAN's, and its barriers within 9%. In AgI, CuI and CuBr its energies were 25 to 290% higher, and its barriers up to 41%. In nine fluorites its energies lay within 3%, but for the Pbca wall's, which were about 10 mJ/m² (35 to 71%) lower, and its barriers were up to 54% higher. In longer cells GaN's values moved by under 1%, and the energy and barrier of PbTiO₃'s 90° wall by 1.5 and 11%.", "series": ["The 180° wall on (21-30), an IDB* with a kink every 2½ cells, whose step moves those kinks, in bulk AlN that is strained across its polar axis, changing the biaxial strain"], "lab_check": "No measured barrier or binding energy was found, nor any directly measured wall energy, so those are unchecked. The main method met five of six marks on walls' structure and gap, which were set beforehand. At GaN's (10-10) wall one domain's Ga layers lie 7.5 pm along c from the other's N layers, against a measured 8 ± 1 (7% less), and the wall expands by 4.7 pm, against 0 ± 4, which is the miss (1.7% of the planes' spacing; Labat et al., doi:10.1021/acsnano.5b03857). That plane is lower than (11-20), as is seen. The gap there is unchanged within 0.4%, where luminescence suggests a fall of 0.55% (arXiv:1607.04036). That met its mark only barely, so small changes of a gap shouldn't be trusted. In GaN with 31% Sc, the steps between facing columns are 2% larger for the metals, and 15% smaller for N, than those imaged in a film that its authors modelled at that share (arXiv:2312.08645).", "wall_energy_mJ_per_m2": {"r²SCAN+rVV10": 349.1, "r²SCAN": 330.6, "PBEsol": 346.9, "LDA": 365.2, "HSE06": 337.0, "r²SCAN+rVV10 in VASP": 347.1}, "barrier_to_one_step_mJ_per_m2": {"r²SCAN+rVV10": 305.6, "r²SCAN": 303.5, "PBEsol": 284.4, "LDA": 300.5, "HSE06": 301.6, "r²SCAN+rVV10 in VASP": 308.2}, "agreement": "The methods agree on the sign of the wall's energy, and span 9% of the largest value. The methods agree on the sign of the barrier, and span 7% of the largest value.", "frame": "The wall lies in the xy plane, with the domain A above it and B below, and a step moves it upwards, so that B grows. From the non-polar parent, A's cations are shifted against its anions towards +x, and B's towards −x, and at a 90° wall both towards +z as well. A row is a line of atoms along x.", "in_r²SCAN+rVV10": {"single_domain": {"lattice_Å": {"a": 2.98, "c": 5.075}, "tensile_stress_GPa": {"a": -22.9, "c": 0.0}, "change_of_polarisation_as_the_wall_passes_by_Berry_phases_µC_per_cm2": 310.0}, "expansion_across_the_wall_pm": 3, "offset_of_A's_cation_lattice_from_B's_along_x_and_y_pm": [75, 0], "rows_across_the_wall": {"columns": "element, height above the wall (Å), shift along x (Å) from the middle of its three anions in the basal plane and the two along c", "rows": ["Al -6.2 -0.656", "Al -5.5 -0.656", "Al -5.2 -0.656", "Al -4.6 -0.653", "Al -4.2 -0.659", "Al -3.6 -0.656", "Al -3.3 -0.659", "Al -2.6 -0.662", "Al -2.3 -0.665", "Al -1.6 -0.666", "Al -1.3 -0.538", "Al -0.7 -0.540", "Al -0.3 -0.543", "Al 0.3 0.542", "Al 0.7 0.540", "Al 1.3 0.538", "Al 1.6 0.666", "Al 2.3 0.665", "Al 2.6 0.662", "Al 3.3 0.659", "Al 3.6 0.656", "Al 4.2 0.659", "Al 4.6 0.653", "Al 5.2 0.656", "Al 5.5 0.656", "Al 6.2 0.655", "Al 6.5 0.656"]}, "bonds_and_charges": {"about": "An ion's neighbours are the counter-ions within 1.27 times the mean of its three shortest bonds.", "in_a_domain": {"Al": {"ions_by_number_of_neighbours": {"4": 2}, "shortest_mean_longest_bond_Å": [1.841, 1.851, 1.882], "least_and_most_Bader_charge": [2.5, 2.5]}, "N": {"least_and_most_Bader_charge": [-2.5, -2.5]}}, "within_2.9_Å_of_the_wall": {"Al": {"ions_by_number_of_neighbours": {"4": 12}, "shortest_mean_longest_bond_Å": [1.803, 1.84, 1.896], "least_and_most_Bader_charge": [2.51, 2.51]}, "N": {"least_and_most_Bader_charge": [-2.52, -2.5]}}, "the_same_at_the_top_of_the_step": {"Al": {"ions_by_number_of_neighbours": {"3": 1, "4": 10}, "shortest_mean_longest_bond_Å": [1.784, 1.836, 1.939], "least_and_most_Bader_charge": [2.49, 2.51]}, "N": {"least_and_most_Bader_charge": [-2.52, -2.48]}}}, "step": {"wall's_area_in_the_cell_Å2": 40.0, "images'_energies_meV": [0, 393, 763, 610, 763, 503, 101, 1, 0], "share_of_the_step's_dipole_by_formal_charges": [0.0, 0.14, 0.32, 0.47, 0.68, 0.83, 0.94, 1.0, 1.0], "furthest_move": "Al, by 0.74 Å", "order": "The cell's 2 moving rows go one after another."}}, "in_r²SCAN": {"lattice_Å": {"a": 2.983, "c": 5.08}, "tensile_stress_GPa": {"a": -22.9, "c": 0.0}, "change_of_polarisation_as_the_wall_passes_by_Berry_phases_µC_per_cm2": 309.0}, "in_PBEsol": {"lattice_Å": {"a": 2.988, "c": 5.093}, "tensile_stress_GPa": {"a": -21.1, "c": 0.0}, "change_of_polarisation_as_the_wall_passes_by_Berry_phases_µC_per_cm2": 308.6}, "band_edges": {"about": "On the k-mesh, with the potentials lined up in the middles of the domains.", "r²SCAN+rVV10": {"gap_of_a_single_domain_eV": 5.343, "gap_of_the_cell_with_walls_eV": 5.38, "shifts_of_its_valence_and_conduction_edges_eV": [-0.05, -0.01]}, "HSE06": {"gap_of_a_single_domain_eV": 6.092, "gap_of_the_cell_with_walls_eV": 6.149, "shifts_of_its_valence_and_conduction_edges_eV": [-0.05, 0.01]}}, "structure_in_r²SCAN+rVV10": {"about": "The atoms within 5.5 Å of the plane where the domains were joined, in Å.", "cell": [[5.075, 0.0, 0.0], [0.0, 7.883, 0.0], [0.0, 2.808, 26.387]], "atoms": ["Al 2.082 4.506 -5.216", "N 0.200 4.505 -5.217", "Al -0.454 0.000 -4.560", "N 2.737 0.001 -4.560", "Al 2.081 1.692 -4.243", "N 0.200 1.691 -4.242", "Al -0.455 5.067 -3.591", "N 2.737 5.065 -3.589", "Al 2.080 6.753 -3.265", "N 0.199 6.754 -3.260", "Al -0.459 2.251 -2.612", "N 2.746 2.258 -2.617", "Al 2.077 3.938 -2.286", "N 0.207 3.934 -2.292", "Al -0.463 7.324 -1.628", "N 2.750 7.321 -1.635", "Al 2.089 1.113 -1.359", "N 0.193 1.112 -1.355", "Al -0.452 4.536 -0.696", "N 2.736 4.528 -0.694", "Al 2.086 6.179 -0.370", "N 0.200 6.186 -0.368", "Al 0.290 1.704 0.371", "N 2.176 1.696 0.369", "Al 2.828 3.347 0.696", "N -0.360 3.355 0.694", "Al 0.287 6.770 1.361", "N 2.183 6.770 1.356", "Al 2.839 0.558 1.630", "N -0.374 0.562 1.637", "Al 0.299 3.945 2.286", "N 2.169 3.949 2.292", "Al 2.835 5.631 2.614", "N -0.370 5.625 2.619", "Al 0.296 1.130 3.266", "N 2.177 1.129 3.262", "Al 2.831 2.816 3.591", "N -0.361 2.818 3.589", "Al 0.296 6.191 4.245", "N 2.176 6.191 4.243", "Al 2.830 7.882 4.562", "N -0.361 7.881 4.562", "Al 0.294 3.377 5.215", "N 2.176 3.378 5.216"]}, "run_times": ["r²SCAN+rVV10 relaxation of the unit cell in our DFT code, with starts or steps proposed by the learned potential PET-MAD, and its Berry phases, 2 runs (4 atoms): 26 to 31 s each on 8 vCPUs (AMD EPYC).", "r²SCAN+rVV10 relaxations and elastic bands of a clean wall in our DFT code, with starts or steps proposed by the learned potential PET-MAD (108 atoms): 1,573 s on 8 vCPUs (AMD EPYC).", "r²SCAN+rVV10 single points in our DFT code, with a search for lower electronic states (108 atoms): 178 s on 8 vCPUs (AMD EPYC).", "LDA relaxation of the unit cell in our DFT code, with starts or steps proposed by the learned potential PET-MAD, and its Berry phases, 2 runs (4 atoms): 17 to 21 s each on 8 vCPUs (AMD EPYC).", "LDA single points in our DFT code, with a search for lower electronic states (108 atoms): 57 s on 8 vCPUs (AMD EPYC).", "HSE06 relaxation of the unit cell in our DFT code, with starts or steps proposed by the learned potential PET-MAD, 2 runs (4 atoms): 19 to 24 s each on 8 vCPUs (AMD EPYC).", "HSE06 single points in our DFT code, with a search for lower electronic states (108 atoms): 35 s on one H200.", "r²SCAN relaxation of the unit cell in our DFT code, with starts or steps proposed by the learned potential PET-MAD, and its Berry phases, 2 runs (4 atoms): 22 to 45 s each on 8 vCPUs (AMD EPYC).", "r²SCAN relaxations and elastic bands of a clean wall in our DFT code, with starts or steps proposed by the learned potential PET-MAD (108 atoms): 1,309 s on 8 vCPUs (AMD EPYC).", "r²SCAN single points in our DFT code, with a search for lower electronic states (108 atoms): 80 s on 8 vCPUs (AMD EPYC).", "PBEsol relaxation of the unit cell in our DFT code, with starts or steps proposed by the learned potential PET-MAD, and its Berry phases, 2 runs (4 atoms): 20 to 46 s each on 8 vCPUs (AMD EPYC).", "PBEsol relaxations and elastic bands of a clean wall in our DFT code, with starts or steps proposed by the learned potential PET-MAD (108 atoms): 891 s on 8 vCPUs (AMD EPYC).", "PBEsol single points in our DFT code, with a search for lower electronic states (108 atoms): 70 s on 8 vCPUs (AMD EPYC)."]}